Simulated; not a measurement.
{"formula": "Cd2PoSe", "space_group": "P-4m2", "property": "refractive index and optical absorption", "method": {"name": "r²SCAN+rVV10 by independent particles, moved to HSE06's gap, without excitons, local fields, phonons or spin–orbit coupling", "program": "dft", "known_error": "In our test on PbTe, whose gap spin–orbit coupling nearly closes, this method falsely made it a solar cell of 28% efficiency."}, "notes": ["The onsets share the error of HSE06's gap. We have no test against measurement on compounds of Po or At, and in our tests on 56 of Tl, Pb or Bi, HSE06 without spin–orbit coupling missed the measured gap by 0.5 eV on average, and was usually too wide.", "The remaining notes are on the crystal's structure and ground state.", "Nearly all the compounds of Po from which the hull is built are copies of like elements' compounds, so a missing competing phase is likelier than usual.", "Without spin–orbit coupling, the gap in r²SCAN+rVV10 of a compound of Pb, Bi or Po can be far wider than the real one, as it is in PbTe and Bi₂Te₃.", "With spin–orbit coupling a gap in r²SCAN+rVV10 is usually too narrow, so it needn't be nearer the real one than the gap without."], "caution": "Some of these results are doubtful; see the notes after them.", "structure": {"cell": {"a": 4.527, "c": 6.402}, "sites": [["Cd", "2g", 0, 0.5, 0.2761], ["Po", "1a", 0, 0, 0], ["Se", "1c", 0.5, 0.5, 0.5]], "relaxed_in": "r²SCAN+rVV10", "starting_structure": "a guess, made by putting other elements into another crystal's structure, with its cell estimated from like compounds, by learned potentials and a fit to DFT's volumes"}, "values": {"refractive_index_at_long_wavelengths": 2.97, "electronic_permittivity": 8.81, "refractive_index_at_589_nm": 2.97, "birefringence_at_long_wavelengths": 0.096, "birefringence_at_589_nm": 0.003, "abbe_number": null, "onset_of_direct_absorption_at_1_per_μm_eV": 0.57, "onset_above_band_gap_eV": 0.04, "onset_of_direct_absorption_at_10_per_μm_eV": 2.28, "direct_absorption_at_589_nm_per_μm": 8.7, "efficiency_of_an_ideal_solar_cell_0.5_μm_thick_by_direct_absorption_percent": 15.1}, "ground_state": {"method": "r²SCAN+rVV10", "program": "dft", "energy_above_hull_meV_per_atom": 30, "magnetic_order": "none"}, "notes_on_the_results": {"notes": ["Spin–orbit coupling takes much of HSE06's gap, so this spectrum, which lacks it, may be far from the real one.", "Every transition is moved up by 0.35 eV, which makes the least direct gap 0.52 eV, as in HSE06. That is also its band gap.", "The transition across r²SCAN+rVV10's least direct gap, at Γ, is allowed: its Kane energy 2|p|²/m is 6.33 eV, as a mean over polarisations (9.5 across c and 0.00 along c). That is summed over the 2 transitions within about 0.03 eV of the lowest.", "Some polarisation reaches 1 per μm at 0.55 eV, and at 0.79 eV all of them do, a spread of 0.25 eV. By axis, it is first reached at 0.55 eV across c and 0.79 eV along c.", "Up to 8 eV, the mean ε₂, smoothed by 0.1 eV, has peaks of 7.9 at 4.0 eV and 11 at 5.6 eV.", "Light of 589 nm lies above the direct gap, so the index there is the real part of a complex one, which we haven't tested and which can change fast with the wavelength. The mean index rises by 0.2460 from 656 to 486 nm, for an Abbe number of 8.0, which doesn't count, since the crystal absorbs at or near those wavelengths.", "Sunlight (AM1.5G) offers 66.0 mA/cm² above the band gap of 0.52 eV, of which a film 500 nm thick on a mirror, with no reflection at its front, absorbs 62.6. With only the radiative loss of a perfect absorber with that gap, a film's efficiency would be 15.1%. That is as uncertain as the absorption near the edge.", "The shift exceeds the gap that it corrects, so the strength of the absorption near the edge is uncertain. If p, d or f levels of Po form a band edge, spin–orbit coupling mixes them, which can shrink the spread between polarisations.", "Spin–orbit coupling, which is left out, leaves little or no band gap, and may move the onsets too. The absorption at 589 nm could then be much stronger. A solar cell's efficiency could be far from this one."]}, "run_times": {"this_property": ["HSE06 single point with band energies, 2 runs (4 atoms, 108 k-points): 12 s (bands at 1 k-point) and 37 s (bands at 3 k-points) on 16 vCPUs.", "r²SCAN+rVV10 single point with independent-particle optics, 2 runs (4 atoms, 256 k-points): 20 s (1 k-point for the optics, 7 empty bands) and 6.0 min (24 empty bands, k·p interpolation between the k-points) on 4 vCPUs (Intel Xeon).", "Together these used 38 vCPU-minutes."]}}